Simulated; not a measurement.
{"material": "amorphous Sn₄₃Ga₃₇Al₁₃Zn₇ oxide", "nominal_atomic_percent": {"Al": 4.85, "Ga": 13.81, "O": 62.69, "Sn": 16.04, "Zn": 2.61}, "how_its_cells_were_made": "The learned potential PET-MAD-S 1.6 cooled 6 melts of about 100 atoms (starting temperature 3300 to 3600 K) at 72 to 80 K/ps, with its pressure corrected to DFT's, to 45% of their starting temperature, and then to 300 K in a few ps. VASP, in r²SCAN+rVV10 without spin, then relaxed each glass's atoms and volume at 0 K. Springs kept the hot anions from pairing. So fast a quench leaves more disorder than a real glass has, and the composition may really crystallise or unmix.", "cell": "Number 2 of 6. One cell's values scatter about the glass's.", "atoms_in_the_cell": {"Al": 5, "Ga": 15, "O": 64, "Sn": 16, "Zn": 2}, "structure": {"method": "A learned potential's quench, last relaxed in r²SCAN+rVV10 by our DFT code.", "cubic_cell_side_angstrom": 10.733, "positions_angstrom": {"Al": [[3.44, 7.19, 7.59], [2.7, 6.08, 10.08], [6.83, 5.96, 9.45], [7.7, 3.02, 5.72], [9.72, 1.25, 6.19]], "Ga": [[1.29, 2.55, 4.91], [9.91, 0.49, 3.3], [1.76, 10.46, 6.48], [8.03, 6.41, 3.92], [7.94, 9.18, 8.83], [4.32, 3.71, 8.62], [4.57, 2.62, 5.18], [4.48, 10.18, 6.53], [7.78, 4.73, 0.98], [10.49, 8.19, 3.32], [5.6, 7.5, 5.16], [2.97, 5.12, 5.8], [3.39, 0.71, 9.26], [6.96, 10.72, 5.44], [6.22, 5.15, 6.68]], "O": [[6.33, 10.24, 9.21], [9.96, 1.73, 7.88], [0.8, 1.16, 5.93], [0.77, 9.9, 10.61], [3.07, 9.71, 5.41], [9.62, 7.88, 9.47], [5.88, 4.79, 8.5], [10.35, 2.51, 10.35], [8.25, 4.33, 6.88], [0.74, 5.28, 10.4], [0.7, 8.94, 4.88], [9.56, 4.55, 1.59], [7.68, 3.09, 3.93], [8.85, 1.57, 2.25], [5.92, 9.2, 5.75], [0.39, 9.83, 7.57], [9.44, 10.64, 4.99], [9.54, 5.24, 4.18], [6.93, 0.03, 3.53], [3.89, 4.42, 4.39], [8.44, 5.1, 9.74], [2.59, 9.56, 2.67], [4.08, 5.2, 1.57], [2.9, 2.04, 4.23], [1.25, 4.34, 5.4], [8.28, 9.43, 7.06], [4.75, 6.36, 6.57], [3.67, 9.99, 10.31], [9.98, 7.33, 1.63], [1.19, 6.93, 3.33], [3.02, 4.28, 9.86], [2.14, 7.15, 0.66], [10.65, 4.5, 8.02], [1.92, 6.71, 8.54], [9.01, 10.47, 9.81], [0.36, 2.02, 3.33], [7.49, 2.37, 8.81], [3.17, 0.48, 7.47], [6.97, 3.0, 0.81], [4.18, 6.82, 9.39], [9.73, 2.91, 5.38], [10.13, 6.82, 6.86], [4.3, 7.27, 3.81], [6.47, 5.94, 0.39], [1.51, 4.18, 1.96], [7.08, 5.36, 2.71], [3.55, 3.71, 6.94], [5.07, 2.44, 3.19], [2.83, 2.11, 1.35], [7.84, 8.86, 0.74], [5.27, 0.94, 5.73], [4.72, 2.03, 9.4], [1.8, 1.57, 9.52], [7.02, 6.34, 5.48], [6.66, 7.82, 3.25], [10.29, 9.76, 2.34], [5.14, 8.32, 1.06], [7.89, 1.36, 6.22], [2.45, 6.92, 5.99], [6.11, 0.51, 1.13], [4.17, 8.79, 7.81], [6.03, 3.51, 5.91], [6.79, 7.66, 8.96], [9.06, 7.89, 4.42]], "Sn": [[0.06, 0.52, 9.24], [9.55, 3.37, 3.18], [1.51, 3.16, 0.07], [0.7, 5.97, 1.59], [9.86, 8.75, 6.14], [9.78, 9.02, 0.46], [9.15, 3.37, 8.87], [10.12, 4.9, 6.07], [6.83, 1.89, 2.53], [2.54, 8.15, 4.26], [5.06, 8.64, 9.67], [5.44, 6.51, 2.08], [3.5, 3.62, 2.59], [10.69, 6.38, 8.81], [6.56, 9.44, 2.05], [6.52, 1.38, 10.1]], "Zn": [[2.74, 0.69, 2.79], [2.4, 9.09, 0.79]]}}, "density": {"method": "The volume that VASP's r²SCAN+rVV10 gave after the learned potential's quench.", "known_error": "It was 4% from the measured density (root mean square) in 45 oxide glasses and dense films.", "g_per_cm3": 5.69}, "thermal_conductivity": {"method": "Calculated by the harmonic theory of Allen and Feldman, in r²SCAN+rVV10 without spin, by our plane-wave PAW DFT code. That relaxed the cell's atoms again at its volume, to 0.003 eV/Å, and found its force constants by perturbation theory, at 500 eV and Γ. They were interpolated to 4×4×4 wavevectors, with the long-ranged forces of the Born charges. A mode's diffusivity sums its couplings to the others by the heat flux, and we gave that sum's delta function a Gaussian's standard deviation of 1.1 meV, which is four spacings of the lower half of the modes. The modes have Bose–Einstein statistics, and the structure is frozen at every temperature. Anharmonicity, the long free paths of sound waves, any electrons' heat and a film's interfaces are left out.", "known_error": "It usually reads low, and it failed its check on films. For about 55 bulk oxide glasses at room temperature, it gave a median 0.8 of the measured value, and 0.65 to 1.1 for eight in ten. About a quarter of those were measured as diffusivities, which we multiplied by our own heat capacities. For 19 oxide and nitride films the median was 0.8 too, but that range was 0.5 to 1.6, and it predicted the changes between one laboratory's films no better than assuming none. In–Zn and In–Ga–Zn oxides read 0.45 to 0.75, and no oxide of Hf or Zr could be checked. Other temperatures are nearly unchecked, and the cold values can be much lower still, as Si₃N₄'s was at 100 K.", "at_300_k_w_per_m_k": 0.825, "along_x_y_and_z_at_300_k_w_per_m_k": [0.798, 0.865, 0.812], "by_temperature_w_per_m_k": {"100 K": 0.435, "150 K": 0.587, "200 K": 0.694, "250 K": 0.77, "300 K": 0.825, "400 K": 0.893, "500 K": 0.932, "600 K": 0.955}}, "dielectric_response": {"method": "Perturbation theory in r²SCAN+rVV10 by our DFT code, on a shifted 2×2×2 mesh, with the ions' part from the harmonic modes at Γ. One soft mode can dominate that part in a cell.", "known_error": "These weren't themselves checked against measurements. In 356 oxide cells both constants were a median 2% above those of a method in VASP, whose static constant erred by about 25% against measured oxides. That one was 1.6 to 1.8 times too high for five of nine films with much La or Zr, and only 0.4 to 0.6 of the four highest measured constants, those of Nb₂O₅, SrTa₂O₆, LaLuO₃ and a bismuth borate.", "electronic_dielectric_constant": 3.83, "static_dielectric_constant": 12.8, "mean_born_charges_e": {"Al": 2.89, "Ga": 3.02, "O": -2.01, "Sn": 4.03, "Zn": 2.16}}, "run_times": ["r²SCAN+rVV10 relaxation, perturbation theory with a field and Allen–Feldman sums in our DFT code (102 atoms): 613 s on 16 vCPUs (AMD EPYC)."]}